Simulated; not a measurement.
{"formula": "BiSc3N2", "space_group": "P6_3/mmc", "property": "orbital make-up of the electronic states", "method": {"name": "r²SCAN, with Löwdin's projections of the states", "program": "our DFT code", "known_error": "In our tests on 61 crystals, our DFT code and VASP agreed within 0.05 eV on a centre and 1 point on a share nine times in ten, but another choice of orbitals often changes a share by 10 to 60% of itself, and typically moves a centre by 0.1 eV, or by 0.3 for an early metal's d and 0.7 for a metal's p."}, "notes": ["Our DFT code projects the states on free atoms' orbitals, made orthogonal by Löwdin's method, and our own script averages over energy, so counts and shares are approximate.", "A shell's centre is the mean energy of the middle 80% of its filled states, over all its element's atoms, and its marks are the means around their 10% and 90% points. Its count includes its share of the bonds, so a formally empty shell has one too.", "What a shell has below the lowest energy that is counted, as in the 2s bands of N, O and F, is left out, so its count can be short.", "Energies are from the Fermi level, and states are counted down to −12 eV, or −17 for Bi 6s. A shell may have gaps between its marks, so its centre is a mean and needn't be a level. Weight in a distant band can pull a mark far out, and the centre too.", "Densities of states are of both spins, and are converged to about 5%, except beside narrow peaks and in dips. Those at the Fermi level are averaged over about 0.1 eV, so beside a steep edge they take in its tail.", "The rest of the states lies in shells that aren't named, such as most elements' outer s, or in no orbital, as between the atoms. Most metals' empty p shells aren't projected on, so their neighbours' counts and shares take in part of that weight.", "The d shell of Sc is wide enough to take in part of the neighbours' states, so its weight in the filled states and at the Fermi level can be too high.", "These states are calculated without spin–orbit coupling, which would split Bi 6p."], "structure": {"cell": {"a": 3.321, "c": 19.421}, "sites": [["Bi", "2b", 0, 0, 0.25], ["Sc", "2a", 0, 0, 0], ["Sc", "4f", "1/3", "2/3", 0.1237], ["N", "4f", "1/3", "2/3", 0.5686]], "relaxed_in": "r²SCAN", "starting_structure": "a calculated one from the Open Quantum Materials Database"}, "values": {"filled_shells": {"Bi 6s": {"electrons_per_atom": 1.7, "centre_eV": -11.95, "lower_mark_eV": -13.8, "upper_mark_eV": -7.5}, "Bi 6p": {"electrons_per_atom": 3.4, "centre_eV": -3.74, "lower_mark_eV": -5.9, "upper_mark_eV": -1.3}, "Sc 3d": {"electrons_per_atom": 1.6, "centre_eV": -3.26, "lower_mark_eV": -5.5, "upper_mark_eV": -0.3}, "N 2p": {"electrons_per_atom": 4.2, "centre_eV": -4.37, "lower_mark_eV": -5.6, "upper_mark_eV": -3.6}}, "states_at_the_fermi_level_per_eV_per_atom": 0.39, "mean_states_per_eV_per_atom_in_ranges_from_the_fermi_level": {"−1.5 to 0 eV": 0.22, "−0.3 to 0 eV": 0.35, "0 to 0.3 eV": 0.4, "0 to 1.5 eV": 0.57}, "shares_at_the_fermi_level_percent": {"Sc 3d": 76, "Bi 6p": 16, "N 2p": 3, "Bi 6s": 1, "the rest": 4}, "states_at_the_fermi_level_per_eV_per_atom_of_its_element": {"Bi 6s": 0.021, "Bi 6p": 0.37, "Sc 3d": 0.6, "N 2p": 0.039}}, "ground_state": {"method": "r²SCAN", "program": "our DFT code", "energy_above_hull_meV_per_atom": 160, "magnetic_order": "none"}, "notes_on_the_results": {"notes": ["Within 1.5 eV of the Fermi level the density of states, per eV and atom and averaged over about 0.1 eV, is highest (0.74) at +1.00 eV. Within 1.5 eV of the Fermi level it is lowest (0.080) at the lower end of that range."]}, "run_times": {"this_property": ["Our DFT code, r²SCAN single point with density of states (12 atoms, 432 k-points, 2,116-point k-mesh for the density of states): 29 s on 16 vCPUs (Intel Xeon)."]}}